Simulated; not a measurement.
{"material": "amorphous SiO₂/largely crystalline HfO₂ with an oxide layer of 50% Ca and 50% Ce, at 10.9×10¹⁴ cations/cm²", "family": "thinner and thicker dipole layers between amorphous silica and largely crystalline hafnia", "design": {"dopant": "Ca", "codopant": "Ce", "share": 50, "cations": 12}, "added_cations_1e14_per_cm2": {"Ca": 5.44, "Ce": 5.44}, "method": "Learned potentials made this structure. NEP89 quenched the two films, and PET-MAD relaxed them, and then, with every mass set to 25 u, melted the middle of the stack at 5000 K, held it at 3200 K for 4.5 ps, cooled it to 1400 K in 9 ps and then to 100 K, and relaxed it. r²SCAN at 500 eV (PAW, Γ point, dipole correction) then relaxed it for up to 12 steps, towards 0.12 eV/Å. Atoms tagged 0 stayed where the potentials put them, and those tagged 2 moved as one body. The undoped stacks' and crystalline oxides' values were calculated beforehand in the DFT code, with the same PAW files. A threshold shift is the vacuum step of a blank, which is the same stack with a layer of HfO₂, less this stack's. The blank's layer has as many cations as this one. What HSE06 adds to the blank is taken from a blank with eight. No cell was tested for whether bonds still join the silica to the hafnia.", "check_against_measurements": "At this dose the method failed its check. With La, Al and Y, mean shifts from the blank were 0.37 V off, where predicting no shift gives 0.29, though the three came out in the measured order. From the stack with no layer, which wasn't the check's zero, they were 0.20 V off. The measured values were interpolated or scaled from other doses, and the other elements and quantities are unchecked at this one. No measured shift was compared for Ca. No measured shift was compared for Ce.", "limits": "There is no silicon channel, gate metal or fixed charge, and the layer was put at the interface by hand. The potentials have no explicit long-range electrostatics. PET-MAD's energies favour large dipoles more than r²SCAN's do, so it probably exaggerates differences between layers. The slab's free faces can set its gap. The melt's height is fixed by an assumed volume for each oxide, which the added thickness mostly repeats.", "note": "This is one small glass. Its step scatters from glass to glass by 0.6 to 1.2 V, depending on the layer, so only the mean of many is a prediction. A state's shares are as the DFT code divides it among the atoms, and another division would give other shares.", "zero_of_the_shifts": "The blank only adds HfO₂ to HfO₂, which should shift nothing, yet its vacuum step lies 0.41 ± 0.05 V from that of the stack with no layer, for an unknown cause. So the zero of these shifts is unsure by about that much, and those from the blank were mostly more negative than the measured ones.", "threshold_shift_of_all_cells_V": {"mean": -0.842, "standard_error": 0.06, "cells": 122, "mean_from_the_stack_with_no_layer": -0.416}, "r2SCAN": {"vacuum_step_hafnia_less_silica_eV": -0.362, "slab_gap_eV": 0.541, "highest_filled_state_shares": {"O": 0.95, "Si": 0.0, "Hf": 0.05, "Ca": 0.0, "Ce": 0.0}, "lowest_empty_state_shares": {"O": 0.03, "Si": 0.0, "Hf": 0.0, "Ca": 0.0, "Ce": 0.97}, "threshold_shift_V": -1.187, "largest_force_left_eV_per_angstrom": 0.086, "dopants": {"Ca": {"effective_coordination_number": 5.27, "oxygen_bond_angstrom": 2.364, "share_of_its_oxygens_on_Si": 0.56, "share_of_its_oxygens_on_Hf": 0.36}, "Ce": {"effective_coordination_number": 4.91, "oxygen_bond_angstrom": 2.232, "share_of_its_oxygens_on_Si": 0.36, "share_of_its_oxygens_on_Hf": 0.56}}, "Si_O_Si_bridges": 40, "oxygens_on_one_Si": 17, "O_O_bonds": 0}, "structure_from_the_learned_potentials": {"cell_angstrom": [10.5, 10.5, 30.0], "elements": "O Si O Si O O O Si O O Si Si O O Si Si O Si O Si O O O O O O Si O O Si Si O Si O O O O O O O O O Si O Si Si Si Si O O O O O O O O Si Si O O O O Si Si O O Si O O O O Si O O Hf O Hf O O O O O O O Hf Hf O Hf O O O O O O O O O O O Hf O Hf O O O Hf Hf O Hf O Hf O O O O Hf O O O O O Hf Hf Hf O Hf O Hf O O O O O Hf Hf O Hf Hf Hf O Hf O Hf O Ca O Ce Ca Ce Ca O O Ca O Ca O Ce Ce O O O O O O O O O O Ca Ce O Ce O O", "tags": "100110101110011100010110001110011100100000011001011110001000101100111110121121111111111222122111222222212111222122212121222111112221211222211122111111111111111111111111111111", "positions_angstrom": [[10.06, 3.272, 15.135], [8.084, 5.656, 6.494], [2.458, 1.23, 7.69], [2.508, 5.17, 14.75], [0.184, 2.729, 11.535], [4.621, 7.228, 5.399], [2.298, 3.068, 9.828], [8.967, 0.831, 7.078], [2.65, 1.954, 12.124], [4.358, 6.218, 9.825], [1.539, 2.091, 10.967], [7.81, 8.662, 6.696], [7.625, 8.585, 8.329], [8.483, 8.596, 12.49], [6.132, 6.372, 10.59], [6.587, 9.172, 9.453], [8.011, 5.58, 8.122], [2.859, 3.557, 5.661], [8.404, 7.239, 6.167], [8.479, 10.023, 11.657], [5.014, 1.647, 7.137], [7.341, 10.13, 10.522], [1.299, 0.763, 10.126], [6.356, 9.006, 6.064], [0.539, 3.223, 7.859], [4.599, 8.04, 7.862], [6.454, 3.182, 10.815], [9.596, 4.661, 10.23], [5.637, 6.3, 12.191], [5.016, 5.669, 5.813], [3.93, 6.607, 8.289], [5.526, 3.078, 12.133], [1.26, 7.374, 9.236], [6.181, 4.695, 10.267], [9.648, 1.973, 6.13], [4.716, 5.544, 7.391], [9.275, 4.466, 12.897], [10.43, 6.488, 8.846], [6.643, 5.344, 5.729], [5.637, 10.237, 8.652], [2.336, 6.854, 8.046], [2.965, 3.714, 7.272], [6.07, 1.26, 8.284], [8.006, 2.904, 11.151], [2.66, 0.7, 13.259], [10.417, 3.417, 6.34], [4.815, 8.59, 6.333], [1.107, 8.239, 15.42], [9.85, 0.458, 8.373], [9.873, 9.756, 10.792], [2.362, 3.985, 15.88], [0.877, 7.045, 16.547], [1.671, 7.284, 10.796], [3.967, 4.629, 5.066], [7.546, 1.38, 7.637], [0.984, 8.976, 8.938], [9.972, 4.713, 14.371], [3.644, 0.997, 6.548], [3.87, 9.921, 6.118], [9.304, 4.615, 6.109], [6.114, 3.695, 19.401], [1.226, 3.705, 5.357], [8.968, 5.907, 9.407], [9.37, 3.686, 11.472], [8.76, 9.914, 6.291], [3.258, 1.998, 5.301], [0.22, 10.24, 9.498], [3.811, 10.068, 12.867], [5.962, 2.214, 9.588], [8.531, 0.738, 12.646], [3.498, 5.121, 13.465], [2.073, 2.758, 8.225], [6.492, 8.627, 18.924], [3.238, 9.116, 23.112], [0.546, 10.405, 17.709], [7.191, 0.764, 19.321], [1.486, 8.002, 23.398], [4.067, 4.501, 17.872], [1.422, 7.975, 21.199], [3.227, 7.204, 18.511], [10.197, 6.674, 19.414], [5.343, 0.411, 20.98], [4.718, 2.794, 21.326], [5.417, 2.906, 15.953], [3.979, 4.068, 19.876], [2.305, 5.723, 17.549], [3.223, 9.637, 20.051], [10.237, 0.088, 24.5], [8.486, 4.186, 24.926], [4.984, 4.186, 24.934], [3.185, 6.28, 15.773], [8.488, 1.38, 24.875], [1.489, 9.44, 24.924], [5.204, 8.167, 21.3], [4.676, 5.824, 20.469], [0.673, 10.453, 19.734], [10.236, 9.116, 23.111], [8.485, 9.438, 24.926], [4.986, 6.629, 24.877], [3.238, 5.336, 24.502], [10.234, 1.339, 22.916], [3.238, 0.085, 24.503], [1.483, 6.63, 24.869], [8.148, 3.534, 17.188], [1.482, 1.382, 24.873], [3.382, 0.945, 20.762], [10.139, 1.388, 20.814], [9.069, 5.853, 15.113], [6.737, 0.086, 24.503], [3.239, 3.866, 23.112], [8.485, 2.75, 23.4], [8.275, 7.872, 21.169], [6.732, 3.867, 23.113], [3.238, 1.339, 22.92], [4.987, 9.437, 24.93], [10.113, 8.583, 20.335], [6.731, 6.59, 22.921], [0.979, 5.321, 14.146], [6.734, 9.118, 23.11], [9.7, 8.895, 18.294], [10.236, 6.588, 22.916], [8.485, 8.001, 23.4], [6.735, 5.335, 24.504], [0.043, 4.725, 19.888], [1.171, 0.122, 13.278], [6.33, 4.273, 17.306], [8.443, 2.445, 21.334], [3.365, 7.714, 20.473], [1.489, 4.188, 24.926], [3.238, 6.589, 22.919], [4.99, 1.38, 24.879], [5.17, 0.082, 16.418], [8.488, 6.627, 24.87], [9.995, 2.893, 17.159], [6.601, 2.09, 20.594], [10.238, 3.864, 23.111], [4.986, 7.999, 23.401], [1.488, 2.75, 23.399], [10.237, 5.336, 24.499], [1.514, 2.19, 21.271], [6.801, 9.503, 20.597], [10.132, 8.594, 14.774], [4.986, 2.749, 23.403], [6.735, 1.341, 22.919], [7.484, 10.164, 17.397], [5.5, 8.411, 14.283], [5.569, 0.307, 14.529], [5.65, 4.447, 14.034], [4.014, 7.768, 12.977], [9.746, 0.674, 14.446], [5.861, 8.037, 10.325], [6.129, 5.62, 15.879], [0.492, 8.454, 12.449], [2.085, 4.912, 19.738], [5.414, 7.428, 17.21], [3.583, 2.062, 19.087], [3.486, 2.213, 16.755], [9.197, 6.705, 17.398], [7.182, 5.974, 18.335], [8.916, 10.195, 20.905], [7.846, 6.574, 10.403], [3.314, 1.347, 14.611], [9.498, 0.872, 16.88], [10.106, 2.804, 19.291], [8.699, 4.996, 20.722], [0.283, 4.782, 17.788], [2.068, 7.969, 14.103], [1.609, 9.509, 16.308], [3.827, 4.426, 11.27], [6.939, 6.015, 20.568], [1.382, 1.74, 17.298], [7.832, 7.905, 14.419], [7.669, 7.974, 16.488], [7.533, 10.13, 14.951]]}, "structure_after_r2SCAN": {"cell_angstrom": [10.5, 10.5, 30.0], "elements": "O Si O Si O O O Si O O Si Si O O Si Si O Si O Si O O O O O O Si O O Si Si O Si O O O O O O O O O Si O Si Si Si Si O O O O O O O O Si Si O O O O Si Si O O Si O O O O Si O O Hf O Hf O O O O O O O Hf Hf O Hf O O O O O O O O O O O Hf O Hf O O O Hf Hf O Hf O Hf O O O O Hf O O O O O Hf Hf Hf O Hf O Hf O O O O O Hf Hf O Hf Hf Hf O Hf O Hf O Ca O Ce Ca Ce Ca O O Ca O Ca O Ce Ce O O O O O O O O O O Ca Ce O Ce O O", "tags": "100110101110011100010110001110011100100000011001011110001000101100111110121121111111111222122111222222212111222122212121222111112221211222211122111111111111111111111111111111", "positions_angstrom": [[10.152, 3.078, 14.87], [8.084, 5.656, 6.494], [2.458, 1.23, 7.69], [2.544, 4.982, 14.442], [0.224, 2.653, 11.498], [4.621, 7.228, 5.399], [2.305, 3.054, 9.816], [8.967, 0.831, 7.078], [2.723, 1.846, 12.045], [4.369, 6.194, 9.825], [1.582, 2.033, 10.935], [7.81, 8.662, 6.696], [7.625, 8.585, 8.329], [8.49, 8.586, 12.4], [6.244, 6.338, 10.592], [6.58, 9.164, 9.437], [8.011, 5.58, 8.122], [2.859, 3.557, 5.661], [8.404, 7.239, 6.167], [8.457, 10.029, 11.619], [5.014, 1.647, 7.137], [7.303, 10.138, 10.507], [1.352, 0.733, 10.063], [6.356, 9.006, 6.064], [0.539, 3.223, 7.859], [4.599, 8.04, 7.862], [6.529, 3.134, 10.741], [9.656, 4.581, 10.128], [5.818, 6.287, 12.199], [5.016, 5.669, 5.813], [3.93, 6.607, 8.289], [5.634, 2.983, 12.058], [1.264, 7.373, 9.214], [6.259, 4.676, 10.245], [9.648, 1.973, 6.13], [4.716, 5.544, 7.391], [9.202, 4.356, 12.746], [10.43, 6.488, 8.846], [6.643, 5.344, 5.729], [5.637, 10.237, 8.652], [2.336, 6.854, 8.046], [2.965, 3.714, 7.272], [6.07, 1.26, 8.284], [8.084, 2.766, 10.914], [2.731, 0.516, 13.08], [10.417, 3.417, 6.34], [4.815, 8.59, 6.333], [1.164, 8.033, 15.214], [9.85, 0.458, 8.373], [9.863, 9.813, 10.773], [2.461, 3.752, 15.516], [0.991, 6.806, 16.298], [1.715, 7.262, 10.754], [3.967, 4.629, 5.066], [7.546, 1.38, 7.637], [0.984, 8.976, 8.938], [10.017, 4.539, 14.168], [3.644, 0.997, 6.548], [3.87, 9.921, 6.118], [9.304, 4.615, 6.109], [6.231, 3.455, 19.054], [1.226, 3.705, 5.357], [9.007, 5.862, 9.382], [9.4, 3.579, 11.341], [8.76, 9.914, 6.291], [3.258, 1.998, 5.301], [0.227, 10.245, 9.482], [3.827, 9.885, 12.58], [5.893, 2.245, 9.537], [8.452, 0.74, 12.615], [3.509, 5.005, 13.133], [2.073, 2.758, 8.225], [6.654, 8.392, 18.645], [3.387, 8.885, 22.773], [0.672, 10.205, 17.465], [7.337, 0.543, 19.033], [1.635, 7.77, 23.058], [4.172, 4.251, 17.541], [1.587, 7.751, 20.874], [3.374, 6.974, 18.188], [10.348, 6.445, 19.155], [5.474, 0.194, 20.654], [4.858, 2.579, 20.993], [5.568, 2.735, 15.626], [4.1, 3.843, 19.565], [2.416, 5.507, 17.27], [3.392, 9.392, 19.714], [10.385, -0.142, 24.161], [8.634, 3.955, 24.587], [5.133, 3.954, 24.594], [3.28, 6.058, 15.455], [8.637, 1.149, 24.536], [1.637, 9.209, 24.585], [5.36, 7.929, 20.97], [4.821, 5.601, 20.105], [0.851, 10.222, 19.47], [10.384, 8.885, 22.772], [8.634, 9.207, 24.587], [5.134, 6.398, 24.537], [3.386, 5.105, 24.163], [10.382, 1.108, 22.576], [3.387, -0.146, 24.164], [1.632, 6.399, 24.53], [8.271, 3.328, 16.889], [1.631, 1.15, 24.534], [3.519, 0.699, 20.444], [10.27, 1.162, 20.507], [9.157, 5.673, 14.958], [6.885, -0.144, 24.163], [3.387, 3.635, 22.772], [8.633, 2.519, 23.061], [8.419, 7.643, 20.85], [6.881, 3.636, 22.774], [3.387, 1.108, 22.581], [5.135, 9.206, 24.59], [10.273, 8.352, 20.058], [6.88, 6.359, 22.581], [1.01, 5.149, 13.858], [6.882, 8.887, 22.771], [9.855, 8.664, 18.009], [10.384, 6.357, 22.577], [8.634, 7.77, 23.061], [6.883, 5.104, 24.165], [0.182, 4.478, 19.628], [1.226, -0.013, 13.124], [6.47, 4.074, 17.015], [8.583, 2.215, 21.0], [3.518, 7.477, 20.161], [1.638, 3.957, 24.587], [3.386, 6.358, 22.58], [5.138, 1.149, 24.539], [5.276, 0.068, 16.24], [8.636, 6.396, 24.531], [10.123, 2.688, 16.902], [6.741, 1.874, 20.276], [10.386, 3.633, 22.772], [5.135, 7.768, 23.062], [1.636, 2.519, 23.06], [10.386, 5.105, 24.16], [1.649, 2.021, 20.928], [6.946, 9.289, 20.309], [10.187, 8.378, 14.592], [5.134, 2.518, 23.064], [6.883, 1.11, 22.579], [7.621, 9.94, 17.148], [5.482, 8.304, 14.13], [5.707, 0.228, 14.336], [5.634, 4.331, 13.877], [4.034, 7.654, 12.778], [9.803, 0.515, 14.299], [5.916, 7.982, 10.3], [6.258, 5.492, 15.631], [0.469, 8.361, 12.326], [2.228, 4.709, 19.413], [5.514, 7.236, 16.988], [3.705, 1.836, 18.776], [3.614, 2.023, 16.52], [9.309, 6.494, 17.183], [7.316, 5.754, 18.048], [9.062, 9.964, 20.582], [7.942, 6.536, 10.42], [3.45, 1.083, 14.424], [9.609, 0.668, 16.652], [10.24, 2.572, 18.988], [8.833, 4.735, 20.389], [0.389, 4.569, 17.521], [2.121, 7.8, 13.88], [1.723, 9.282, 16.087], [3.918, 4.272, 11.046], [7.072, 5.82, 20.286], [1.503, 1.532, 17.004], [7.787, 7.656, 14.219], [7.763, 7.767, 16.249], [7.587, 9.905, 14.769]]}, "run_times": ["melt and quench of 2 cells with the learned potential PET-MAD, 64 runs (174 atoms): 2,897 to 6,172 s each on 4 vCPUs (AMD EPYC, Intel Xeon).", "r²SCAN relaxation, 128 runs (174 atoms): 492 to 6,508 s each on 16 vCPUs (AMD EPYC, Intel Xeon).", "HSE06 single point, 3 runs (174 atoms): 1,021 to 1,399 s each on 16 vCPUs (Intel Xeon)."]}